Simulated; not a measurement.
{"formula": "TlHgCoCl5", "space_group": "C2/c", "property": "orbital make-up of the electronic states", "method": {"name": "r²SCAN+U+rVV10 (U = 2.3 eV on Co), with Löwdin's projections of the states", "program": "our DFT code", "known_error": "In our tests on eleven compounds of Cr to Ni, VASP's U, which acts on other orbitals than our DFT code's, gave the d states 1 to 9 points more of the valence edge, in one made the lowest empty state another band's, and moved the d states' centre up by up to 0.4 eV and the anion's p down by up to 0.6 in the five where those were compared, while another choice of orbitals often changes a share by 10 to 60% of itself."}, "notes": ["Our DFT code projects the states on free atoms' orbitals, made orthogonal by Löwdin's method, and our own script averages over energy, so counts and shares are approximate.", "A shell's centre is the mean energy of the middle 80% of its filled states, over all its element's atoms, and its marks are the means around their 10% and 90% points. Its count includes its share of the bonds, so a formally empty shell has one too.", "Energies are from the valence-band top, and states are counted down to −12 eV, or −17 for Tl 6s, Tl 6p, Hg 5d and Cl 3p. A shell may have gaps between its marks, so its centre is a mean and needn't be a level. Weight in a distant band can pull a mark far out, and the centre too.", "The U lowers the filled states of the shell that it acts on and raises the empty ones, so these figures depend on its size.", "The shares of the highest filled and the lowest empty state are means over any states that are degenerate with them. Those within 0.3 eV can differ, since a flatter band nearby can outweigh that state.", "These states are calculated without spin–orbit coupling, which would split Hg 5d and Tl 6p.", "The remaining notes are on the crystal's structure and ground state.", "In our tests on five chlorides and bromides, the gap in r²SCAN with a U was up to 1.5 eV too narrow.", "r²SCAN+U+rVV10 can choose the wrong magnetic order, or give one to a crystal that really has none."], "caution": "Some of these results are doubtful; see the notes after them.", "structure": {"cell": {"a": 8.725, "b": 11.951, "c": 8.942, "beta": 111.71}, "sites": [["Tl", "4e", 0, 0.3579, 0.25], ["Hg", "4a", 0, 0, 0], ["Co", "4e", 0, 0.6837, 0.25], ["Cl", "4e", 0, 0.0902, 0.25], ["Cl", "8f", 0.1246, 0.2095, 0.6185], ["Cl", "8f", 0.1774, 0.4237, 0.9517]], "relaxed_in": "r²SCAN+U+rVV10 (U = 2.3 eV on Co)", "starting_structure": "a calculated one from the Alexandria database"}, "values": {"filled_shells": {"Tl 6s": {"electrons_per_atom": 2.0, "centre_eV": -2.8, "lower_mark_eV": -4.5, "upper_mark_eV": -0.2}, "Tl 6p": {"electrons_per_atom": 0.7, "centre_eV": null, "lower_mark_eV": null, "upper_mark_eV": -1.2}, "Hg 5d": {"electrons_per_atom": 10.0, "centre_eV": -5.65, "lower_mark_eV": -6.3, "upper_mark_eV": -3.9}, "Co 3d": {"electrons_per_atom": 7.2, "centre_eV": -3.05, "lower_mark_eV": -4.9, "upper_mark_eV": -0.6}, "Cl 3p": {"electrons_per_atom": 5.6, "centre_eV": -2.11, "lower_mark_eV": -4.4, "upper_mark_eV": -0.7}}, "shares_within_0.3_eV_of_the_valence_band_top_percent": {"Cl 3p": 59, "Co 3d": 19, "Tl 6s": 19, "Hg 5d": 2, "the rest": 1}, "shares_within_0.3_eV_of_the_conduction_band_bottom_percent": {"Cl 3p": 27, "Co 3d": 10, "Tl 6p": 2, "Tl 6s": 1, "the rest": 60}, "shares_of_the_highest_filled_state_percent": {"Cl 3p": 57, "Co 3d": 21, "Tl 6s": 18, "Hg 5d": 2, "the rest": 1}, "shares_of_the_lowest_empty_state_percent": {"Cl 3p": 27, "Co 3d": 4, "Tl 6s": 2, "the rest": 66}}, "ground_state": {"method": "r²SCAN+U+rVV10", "program": "our DFT code", "energy_above_hull_meV_per_atom": 51, "magnetic_order": "antiferromagnetic", "kind_of_order_is_decided_in_this_method": false}, "notes_on_the_results": {"notes": ["Part of Tl 6p lies far down, among the s bands, which pull its lower mark down to −14.6 eV, and can pull its centre too, which comes out at −5.24 eV, so neither is given as a value.", "The rest of the states lies in shells that aren't named, such as most elements' outer s, or in no orbital, as between the atoms. At the conduction-band bottom it is so large that the named shells are a poor description. Most metals' empty p shells aren't projected on, so their neighbours' counts and shares take in part of that weight.", "The remaining notes are on the crystal's structure and ground state.", "The magnetic order is undecided, since the lowest states are too close to rank with confidence.", "The gap depends on the order: in r²SCAN+U+rVV10 and on the same k-points, another state, with a net moment of 3.0 μB per formula unit, has a gap that is 0.10 eV narrower.", "The electrons with a U may settle in several states, and this is the lowest that a search found in this cell."]}, "run_times": {"this_property": ["Our DFT code, r²SCAN+U+rVV10 single point with density of states (32 atoms, 3×3×3 k-mesh, 245-point k-mesh for the density of states, spin-polarised): 3.2 min on 16 vCPUs (Intel Xeon)."]}}